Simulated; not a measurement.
{"formula": "RbPa(PO4)2", "space_group": "P-3", "property": "band gap", "method": {"name": "HSE06, without phonons or spin–orbit coupling, but for the values that name the coupling", "program": "dft", "known_error": "In our three tests on gaps that end in an empty f level, HSE06 without spin–orbit coupling lay 0 to 1.1 eV above the measured optical gap."}, "notes": ["The change that spin–orbit coupling makes to the gap is from HSE06 made self-consistent with it.", "The remaining notes are on the crystal's structure and ground state.", "Few compounds of Pa have been made, so a missing competing phase is likelier than usual."], "structure": {"cell": {"a": 5.265, "c": 8.682}, "sites": [["Rb", "1a", 0, 0, 0], ["Pa", "1b", 0, 0, 0.5], ["P", "2d", "1/3", "2/3", 0.2785], ["O", "2d", "1/3", "2/3", 0.1085], ["O", "6g", 0.0988, 0.3671, 0.3502]], "relaxed_in": "r²SCAN", "starting_structure": "a calculated one from the Alexandria database"}, "values": {"band_gap_eV": 4.5, "gap_type": "direct", "valence_top_at": "Γ", "conduction_bottom_at": "Γ", "least_direct_gap_eV": 4.5, "band_gap_with_spin_orbit_eV": 4.33, "least_direct_gap_with_spin_orbit_eV": 4.33}, "ground_state": {"method": "r²SCAN", "program": "dft", "energy_above_hull_meV_per_atom": 0, "band_gap_eV": 2.92, "band_gap_with_spin_orbit_eV": 2.77, "magnetic_order": "none"}, "notes_on_the_results": {"notes": ["The conduction bands are as low at A, to within 0.01 eV."]}, "run_times": {"this_property": ["HSE06 single point with band energies (12 atoms, 48 k-points, bands at 2 k-points): 32 s on 16 vCPUs (AMD EPYC).", "HSE06 single point (12 atoms, 32 k-points): 18 s on 16 vCPUs (AMD EPYC).", "HSE06+SOC single point (12 atoms, 32 k-points): 3.4 min on 16 vCPUs (Intel Xeon).", "Together these used 68 vCPU-minutes."]}}